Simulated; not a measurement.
{"formula": "Co2RuGaC", "space_group": "P4/mmm", "property": "magnetocrystalline anisotropy and orbital moments", "method": {"name": "r²SCAN with spin–orbit coupling, in the projected form, by second variation, summed by tetrahedra, without the spins' canting", "program": "dft", "known_error": "On 20 ferromagnetic metals in our tests, given their measured structures and orders, it had the measured easy direction for 16 and the anisotropy constant within a factor of two for 10, but another order can reverse its sign. r²SCAN has no unique form for spins that can tilt. On 60 random magnets with small cells, in the DFT code but with smearing, older PAW data and coarser k-meshes, the spin–orbit part in its multicollinear form, which we trust less, differed from the projected form's by a median of 21%, and had the other sign for 6."}, "notes": ["The anisotropy is for 0 K, and includes the dipolar energy. We haven't tested the orbital moments against measurements.", "The remaining notes are on the crystal's structure and ground state.", "r²SCAN puts the magnetic metals Cr, Fe and Co too low in energy beside many of their compounds, so one that has been made can seem unstable, most of all where that element is among its competing phases.", "r²SCAN can give a metal moments that are too large, or that the real one lacks, and can choose the wrong order."], "structure": {"cell": {"a": 3.75, "c": 3.984}, "sites": [["Co", "2e", 0, 0.5, 0.5], ["Ru", "1a", 0, 0, 0], ["Ga", "1c", 0.5, 0.5, 0], ["C", "1b", 0, 0, 0.5]], "relaxed_in": "r²SCAN", "starting_structure": "a calculated one from the Alexandria database"}, "values": {"anisotropy_constant_MJ_per_m3": -1.52, "anisotropy_energy_meV_per_magnetic_atom": -0.27, "easy_plane_at_right_angles_to": "c", "direction_is_clear_of_the_k_point_error": true, "orbital_moments_μB": {"spins along c": {"Co": 0.013, "C": -0.004}, "spins along a": {"Co": 0.037, "C": 0.001}}}, "ground_state": {"method": "r²SCAN", "program": "dft", "energy_above_hull_meV_per_atom": 134, "magnetic_order": "antiferromagnetic"}, "notes_on_the_results": {"notes": ["In the calculated order, spins are parallel out to 3.75 Å, and opposed in all of the Co–Co pairs at 3.98 Å and in all at 4.79 Å. The real crystal's pattern can be another.", "Spin–orbit coupling is added to the collinear state by second variation. In r²SCAN the spin moments within atomic spheres are Co ±1.12 μB.", "The spins lie in the plane at right angles to c. Along c they cost 0.266 meV per magnetic atom more, so K = −1.52 MJ/m³, to within about 0.03 from the k-points and how they are summed.", "In meV per magnetic atom, the energy along a less that along c is made of −0.233 from spin–orbit coupling in second variation with smearing, −0.010 from removing the smearing and −0.023 from the dipolar fields between the atoms (without a sample's shape). Half the change in each element's spin–orbit energy is Co −0.157, Ru −0.073, Ga −0.003, C +0.000. That splits what two elements cause together equally between them, and would add up to the first part if second order were exact.", "Orbital moments are means over a site's atoms, projected on orthogonalised (Löwdin) atomic orbitals, in second variation, and positive where parallel to the atom's spin.", "The dipolar part is summed over the spin density of the run without spin–orbit coupling. It leaves out each atom's field on itself, taking an atom to be all the points that lie nearest to it. With touching spheres as the atoms, it would be −0.021 meV per magnetic atom, in place of −0.023.", "In its projected form, r²SCAN sees the spin density only along the direction that is being tested, so a tilt of the spins away from that direction has no exchange field. Symmetry lets the spins cant when they lie along some of these directions. The projected form leaves out the energy of that canting, which can exceed the whole anisotropy, and reverse its sign.", "The finest k-mesh has 3,456 points. The directions' energies are summed on it by tetrahedra, which have no smearing but converge more slowly with the k-mesh. The density, the spin and orbital moments and the elements' shares have a Gaussian smearing of 0.1 eV. The PAW data and the cutoff, of 561 eV, are the defaults of the DFT code."]}, "run_times": {"this_property": ["r²SCAN single point (10 atoms, 432 k-points, spin-polarised): 31 s on 4 vCPUs (Intel Xeon).", "NumPy and SciPy, dipolar sum over the spin density: 5 s on 4 vCPUs (Intel Xeon).", "r²SCAN single point with force-theorem magnetic anisotropy, continued from the converged state (10 atoms, 432 k-points, 3,456-point k-mesh for the non-self-consistent bands, spin-polarised): 4.5 min on 4 vCPUs (Intel Xeon).", "Together these used 20 vCPU-minutes."]}}